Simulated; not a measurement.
{"formula": "Y2Ir3Ge", "space_group": "R-3m", "property": "relaxed structure and formation energy", "method": {"name": "r²SCAN", "program": "our DFT code", "known_error": "On alloys and other crystals with few anions or none in our tests, it missed measured formation enthalpies by 0.05 eV per atom and volumes by 1.5% on average. Its competing phases and elements may have used any of our builds. Put on one zero, their energies agreed within 0.13 meV per atom in nine of ten, but about one magnetic run in fifty ended in another state."}, "notes": ["A learned potential took the relaxation's first steps, and DFT finished it. No distortion of lower symmetry was looked for, except any that an order of spins or orbitals brings, so the crystal may be unstable against one.", "The values with spin–orbit coupling rest on a further run, with no atom moved. All the others leave it out. In our tests on six compounds, our DFT code and VASP differed by 0.01 eV per atom on average in the coupling's effect on the formation energy.", "The hull is built from a list of measured and predicted phases of these elements, in the same method. Most of those were relaxed by a learned potential and then loosely by DFT, which in a few left the potential's cell as it was.", "In our tests the cohesive energies of 22 transition metals missed by 0.4 eV per atom on average, and a compound carries its elements' errors in proportion.", "The states at the Fermi level are averaged over about 0.1 eV.", "The formation energy is relative to hcp Y (ferromagnetic in r²SCAN, unlike the real metal; the moments lower that metal by about 40 meV per Y atom), fcc Ir and diamond Ge.", "Our list of phases has no other structure of this formula, so none was compared."], "values": {"formation_energy_eV_per_atom": -0.892, "energy_above_hull_meV_per_atom": 52, "cohesive_energy_eV_per_atom": 6.47, "band_gap_eV": 0.0, "states_at_fermi_level_per_eV_per_atom": 0.59, "unenhanced_sommerfeld_coefficient_mJ_per_K2_per_mol_of_atoms": 1.38, "density_g_per_cm3": 12.86, "volume_Å3_per_atom": 17.8, "magnetic_order": "none", "formation_energy_with_spin_orbit_eV_per_atom": -0.881, "band_gap_with_spin_orbit_eV": 0.0, "states_at_fermi_level_with_spin_orbit_per_eV_per_atom": 0.63, "dimensions_of_bonding": 3, "is_polar": false, "nearest_neighbours_Å": {"Ir–Ge": 2.56, "Y–Ir": 2.96}, "neighbours": {"Y": "9 Ir (3 at 2.96 and 6 at 3.16 Å), 4 Y (1 at 3.03 and 3 at 3.35 Å) and 3 Ge at 3.24 Å", "Ir": "2 Ge at 2.56 Å, 4 Ir at 2.77 Å and 6 Y (2 at 2.96 and 4 at 3.16 Å)", "Ge": "6 Ir at 2.56 Å and 6 Y at 3.24 Å [icosahedron]"}, "lowest_mixture_of_other_formulas": [{"formula": "YIr2", "space_group": "Fd-3m", "share_of_atoms": 0.5, "formation_energy_eV_per_atom": -0.872, "structure_is_from": "the Materials Project"}, {"formula": "YIrGe", "space_group": "Pnma", "share_of_atoms": 0.5, "formation_energy_eV_per_atom": -1.017, "structure_is_from": "the Materials Project"}], "energy_above_that_mixture_meV_per_atom": 52}, "structure": {"cell": {"a": 5.547, "c": 12.022}, "sites": [["Y", "6c", 0, 0, 0.3742], ["Ir", "9d", 0.5, 0, 0.5], ["Ge", "3a", 0, 0, 0]], "relaxed_in": "r²SCAN", "before_relaxation": {"source": "a calculated one from the Alexandria database", "space_group": "R-3m", "cell": {"a": 5.574, "c": 12.179}, "sites": [["Y", "6c", 0, 0, 0.3746], ["Ir", "9d", 0.5, 0, 0.5], ["Ge", "3a", 0, 0, 0]]}}, "notes_on_the_results": {"notes": ["The relaxed crystal is itself among the listed phases, one built by analogy with a form of Y₂Rh₃Ge.", "No lower state came from starting with parallel spins."]}, "run_times": {"relaxation_and_ground_state": ["The learned potential PET-MAD, first guess at the structure, which DFT may not use (6 atoms): 12 s on 4 vCPUs (AMD EPYC).", "Our DFT code, r²SCAN single point, 5 runs (6 atoms): from 9 s (7×7×7 k-mesh, light settings) to 17 s (900 k-points) on 4 vCPUs (Intel Xeon), summing to 66 s.", "Our DFT code, r²SCAN relaxation (6 atoms, 7×7×7 k-mesh, 5 steps): 14 s on 4 vCPUs (Intel Xeon).", "Our DFT code, r²SCAN single point with band energies (6 atoms, 484 k-points, bands at 247 k-points): 27 s on 4 vCPUs (Intel Xeon).", "Our DFT code, r²SCAN single point with density of states (6 atoms, 243 k-points, 1,944-point k-mesh for the density of states): 19 s on 4 vCPUs (Intel Xeon).", "Our DFT code, r²SCAN+SOC single point with density of states (6 atoms, 243 k-points, 1,944-point k-mesh for the density of states): 21 s on 16 vCPUs (Intel Xeon).", "Together these used 15 vCPU-minutes."]}}